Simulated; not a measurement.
{"conductor": "Mo (bcc)", "boundary": "Σ11 (113)[1-10] symmetric tilt boundary", "disorientation_deg": 50.5, "guest": "W", "series": ["The resistance that guests add to the Σ11 (113)[1-10] symmetric tilt boundary of Mo (bcc)", "The resistance that W adds to conductors' grain boundaries"], "method": "Landauer transmission at zero bias between two semi-infinite perfect crystals, from plane-wave PAW DFT in our DFT code, in r²SCAN, PBEsol and LAK (the meta-GGA of Lebeda, Aschebrock and Kümmel), all on one structure. The junction's potential comes from a slab of 104 atoms, with about 15 Å or more of each crystal, k-points that span 38 Å or more, a Gaussian smearing of 0.1 eV and no search for lower electronic states. Each crystal's potential comes from a bulk run of its own. The plane waves fade out smoothly around 450 eV in r²SCAN, 330 eV in PBEsol and 570 eV in LAK. The conductance per area, G, is averaged over the electrons' energies at 300 K, with the atoms at rest, and is summed over 887 inequivalent k-points in r²SCAN, which the program refined. With G₁ and G₂ the perfect crystals' ballistic conductances, the specific resistance is 1/G − (1/G₁ + 1/G₂)/2, a formula that takes the arriving electrons' directions to be randomised. 1 fΩ m² is 10⁻¹⁵ Ω m². Those sizes and methods are of the cell with 3.04 guests per nm². The clean boundary has the same cutoffs, in its own repeat.", "structure_found_by": "The clean boundary is flat, ordered and at 0 K. 5,109 trials on interatomic potentials, ranked by the learned potential PET-MAD, proposed its forms. r²SCAN relaxed the best in a periodic bicrystal, whose boundaries are about 14 Å apart, and this is the lowest that ended soundly, or the simplest that ties with it. It was then set between two perfect crystals at r²SCAN's lattice, which were held at the offset of that bicrystal's grains, and r²SCAN relaxed the 19 Å between them again, in a slab with about 7 Å or more of each. At 1.01 guests per nm², a learned potential proposed the guest's sites, r²SCAN relaxed 15 of them, and the lowest sound one was taken. Each denser cell starts from that site in a smaller repeat, with no new search, so it needn't be the lowest form at its coverage, and whether it would form wasn't calculated. Every cell was relaxed as a bicrystal with guests at one of its two boundaries, whose grains could part and slide, and then between perfect crystals as the clean one was. The guests are an ordered array, and not a random one. The dilute guest had no moment over 0.1 μB, so no cell has spin.", "tests": "On 15 ordered grain boundaries in 11 conductors, 25 Å of each crystal in the slab changed the resistance by at most 0.5%. Relaxing a region about 10 Å thicker around each of those boundaries changed its resistance by at most 2%. As a second code, SIESTA with TBtrans repeated 200 of our smaller ordered boundaries in PBEsol, on the same structures and by the same formula. Of those, 95 had a guest, and 183 were drawn at random. It gave no result on 2 more. Our DFT code's whole resistance differed from SIESTA's by a median 1.3%, and by at most 20%. In seven null tests, in which the guest was the host's own atom in a shaken supercell, the resistance came within 1.5% of the clean boundary's, and our margin for a real change is twice that. Without the refined run, what the guests add in the main method moved by a median 0.2% of the clean boundary's resistance, and by at most 3%, in 51 cells of 19 cases. A null test at copper's coherent twin was then 3.6% off, so without that run the margin is 7% at a boundary that reflects under a tenth.", "lab_check": "We found no usable measurement of what a known amount of an impurity adds to a boundary's resistance. On elemental metals' clean boundaries this method missed its lab check, as in earlier studies, since real polycrystals resisted up to several times as much.", "the_dilute_site": {"about": "In r²SCAN, PBEsol and RPBE, on r²SCAN's structures, scaled to each method's lattice, at a fixed length and at 0 K. A negative energy favours the boundary over the guest's lowest site in the bulk. In 20 tests, twice the area moved such an energy by about 0.04 eV on average (3 to 6% of the mean size), and by 0.2 eV at most. The lab check above isn't of these energies.", "sort": "in place of Mo", "distance_from_the_boundary's_plane_A": 3.76, "segregation_energy_eV": {"r²SCAN": 0.01, "PBEsol": 0.01, "RPBE": 0.01}}, "by_coverage": [{"guests_per_nm2": 1.01, "guests'_spacing_along_their_rows_and_between_those_A": [10.0, 9.9], "doubts": ["Some of these results are doubtful; see the notes after them."], "results": {"r²SCAN": {"specific_resistance_fOhm_m2": 0.867, "conductance_per_fOhm_m2": 0.5928, "perfect_crystal's_ballistic_conductance_per_fOhm_m2": 1.22, "percent_of_channels_reflected": 51.4, "program's_estimate_of_the_k_sum's_error_in_the_conductance_percent": 0.9}, "PBEsol": {"specific_resistance_fOhm_m2": 0.823, "conductance_per_fOhm_m2": 0.6185, "perfect_crystal's_ballistic_conductance_per_fOhm_m2": 1.26, "percent_of_channels_reflected": 50.9, "program's_estimate_of_the_k_sum's_error_in_the_conductance_percent": 1.0}, "LAK": {"specific_resistance_fOhm_m2": 0.919, "conductance_per_fOhm_m2": 0.565, "perfect_crystal's_ballistic_conductance_per_fOhm_m2": 1.18, "percent_of_channels_reflected": 51.9, "program's_estimate_of_the_k_sum's_error_in_the_conductance_percent": 0.9}}, "clean_boundary's_specific_resistance_fOhm_m2": {"r²SCAN": 0.858, "PBEsol": 0.817, "LAK": 0.91}, "added_resistance_fOhm_m2": {"r²SCAN": 0.009, "PBEsol": 0.006, "LAK": 0.009}, "added_as_percent_of_the_clean": {"r²SCAN": 1, "PBEsol": 1, "LAK": 1}, "agreement": "The change is within our margin of 3% in every method.", "in_r²SCAN": {"guest's_neighbours_within_1.25_times_its_shortest_bonds_A": {"Mo": [2.67, 2.71, 2.71, 2.72, 2.72, 2.74, 2.79, 2.84, 3.01, 3.12, 3.16, 3.16, 3.17, 3.17]}, "widening_over_the_clean_boundary_A": 0.0, "grains'_slide_from_the_start_A": 0.01, "largest_change_in_a_distance_under_3.5_A_from_the_start_A": 0.02, "guest's_Bader_charge_e": -0.14}, "notes_on_the_results": {"doubts": ["In r²SCAN and PBEsol and LAK this cell or the clean one lacks the second, refined self-consistent run, so their difference is less sure.", "In the transmission's longer slab r²SCAN leaves a force of 0.15 eV/Å on a relaxed atom."]}}, {"guests_per_nm2": 3.04, "guests'_spacing_along_their_rows_and_between_those_A": [4.5, 7.4], "doubts": ["Some of these results are doubtful; see the notes after them."], "results": {"r²SCAN": {"specific_resistance_fOhm_m2": 0.874, "conductance_per_fOhm_m2": 0.5907, "perfect_crystal's_ballistic_conductance_per_fOhm_m2": 1.22, "percent_of_channels_reflected": 51.6, "program's_estimate_of_the_k_sum's_error_in_the_conductance_percent": 0.8}, "PBEsol": {"specific_resistance_fOhm_m2": 0.83, "conductance_per_fOhm_m2": 0.6153, "perfect_crystal's_ballistic_conductance_per_fOhm_m2": 1.26, "percent_of_channels_reflected": 51.1, "program's_estimate_of_the_k_sum's_error_in_the_conductance_percent": 0.8}, "LAK": {"specific_resistance_fOhm_m2": 0.93, "conductance_per_fOhm_m2": 0.5615, "perfect_crystal's_ballistic_conductance_per_fOhm_m2": 1.18, "percent_of_channels_reflected": 52.2, "program's_estimate_of_the_k_sum's_error_in_the_conductance_percent": 0.8}}, "clean_boundary's_specific_resistance_fOhm_m2": {"r²SCAN": 0.858, "PBEsol": 0.817, "LAK": 0.91}, "added_resistance_fOhm_m2": {"r²SCAN": 0.016, "PBEsol": 0.014, "LAK": 0.02}, "added_as_percent_of_the_clean": {"r²SCAN": 2, "PBEsol": 2, "LAK": 2}, "agreement": "The change is within our margin of 3% in every method.", "in_r²SCAN": {"guest's_neighbours_within_1.25_times_its_shortest_bonds_A": {"Mo": [2.67, 2.71, 2.71, 2.72, 2.72, 2.74, 2.79, 2.83, 3.01, 3.13, 3.16, 3.16, 3.17, 3.17]}, "widening_over_the_clean_boundary_A": 0.01, "grains'_slide_from_the_start_A": 0.0, "largest_change_in_a_distance_under_3.5_A_from_the_start_A": 0.05, "guest's_Bader_charge_e": -0.14}, "notes_on_the_results": {"doubts": ["In r²SCAN and PBEsol and LAK this cell or the clean one lacks the second, refined self-consistent run, so their difference is less sure.", "In the transmission's longer slab r²SCAN leaves a force of 0.15 eV/Å on a relaxed atom."]}}], "the_boundary": {"about": "In r²SCAN, for the clean boundary in the periodic bicrystal. A bond joins atoms within 3.8 Å. An atom is disturbed if its neighbours lie, as a root mean square, over a tenth of the shortest bond from their places in either grain.", "lattice_constants_A": [3.151, 3.151, 3.151], "energy_J_m2": 2.032, "excess_volume_A3_per_A2": 0.28, "repeat's_area_A2": 32.9, "the_boundary's_plane_is": "no mirror or glide plane", "disturbed_atoms_per_nm2": 27.3, "net_bonds_missing_per_nm2": 12.1, "shortest_distances_A": {"bicrystal": {"Mo–Mo": 2.47}, "bulk": {"Mo–Mo": 2.73}}}, "structure_at_3.04_guests_per_nm2": {"guest's_place_among_the_atoms_between_counted_from_0": 12, "repeat_in_the_plane_A": [[4.4559, 0.0, 0.0], [-2.2279, 7.3892, 0.0]], "lower_crystal": {"fills_the_heights_below_A": 3.884, "vectors_A": [[-4.4559, 0.0, 0.0], [-2.2279, -7.3892, 0.0], [0.0, -2.687, 0.475]], "atoms_A": [["Mo", 1.114, 3.749, 6.971]]}, "atoms_between_A": [["Mo", 1.114, 5.092, 4.111], ["Mo", 1.114, 2.403, 4.593], ["Mo", -1.114, 7.099, 5.071], ["Mo", -1.114, 4.414, 5.548], ["Mo", 3.342, 1.728, 6.007], ["Mo", 1.114, 6.429, 6.495], ["Mo", 1.114, 3.742, 6.969], ["Mo", 1.114, 1.056, 7.45], ["Mo", -1.114, 5.747, 7.932], ["Mo", 3.342, 3.081, 8.397], ["Mo", 3.342, 0.403, 8.855], ["Mo", 1.114, 5.076, 9.365], ["W", 1.114, 2.443, 9.816], ["Mo", -1.114, 7.079, 10.255], ["Mo", -1.114, 4.405, 10.894], ["Mo", 3.342, 1.759, 11.198], ["Mo", 1.114, 6.343, 11.609], ["Mo", 1.114, 3.763, 12.323], ["Mo", 1.114, 1.018, 12.47], ["Mo", 3.342, 0.212, 13.742], ["Mo", 3.342, 2.994, 13.792], ["Mo", -1.114, 5.635, 14.021], ["Mo", 1.114, 0.953, 15.049], ["Mo", 1.114, 3.663, 15.255], ["Mo", 1.114, 6.247, 15.868], ["Mo", 3.342, 1.659, 16.338], ["Mo", -1.114, 4.301, 16.681], ["Mo", -1.114, 6.976, 17.25], ["Mo", 1.114, 2.326, 17.734], ["Mo", 1.114, 4.969, 18.158], ["Mo", 3.342, 0.282, 18.658], ["Mo", 3.342, 2.971, 19.136], ["Mo", -1.113, 5.642, 19.597], ["Mo", 1.114, 0.944, 20.084], ["Mo", 1.114, 3.634, 20.556], ["Mo", 1.114, 6.316, 21.033], ["Mo", 3.342, 1.616, 21.515], ["Mo", -1.113, 4.308, 21.983], ["Mo", -1.113, 6.993, 22.46], ["Mo", 1.114, 2.297, 22.943]], "upper_crystal": {"fills_the_heights_above_A": 23.168, "vectors_A": [[4.4559, 0.0, 0.0], [2.2279, 7.3892, 0.0], [0.0, 2.687, 0.475]], "atoms_A": [["Mo", 1.114, 3.64, 20.556]]}}, "notes_on_the_results": {"doubts": ["In r²SCAN the guest hardly binds to this boundary, if at all, so it wouldn't gather there. Its site lies 3.8 Å from the plane, inside a grain."]}, "run_times": ["r²SCAN relaxation between two leads, in our DFT code (70 atoms): 14 s on one H200.", "r²SCAN relaxation of a bicrystal and its third vector, in our DFT code, 2 runs (168 atoms): 177 to 238 s each on 32 vCPUs (AMD EPYC).", "r²SCAN relaxation between two leads, in our DFT code, 2 runs (70 to 210 atoms): 115 to 617 s each on 32 vCPUs (AMD EPYC).", "r²SCAN transmission in our DFT code (312 atoms): 688 s on one H100.", "PBEsol transmission in our DFT code (312 atoms): 915 s on one H100.", "LAK transmission in our DFT code (312 atoms): 969 s on one H100.", "r²SCAN transmission in our DFT code, 2 runs (104 atoms): 1,556 to 1,622 s each on 32 vCPUs (Intel Xeon).", "PBEsol transmission in our DFT code, 2 runs (104 atoms): 598 to 2,922 s each on 32 vCPUs (AMD EPYC, AMD EPYC 9755).", "LAK transmission in our DFT code, 2 runs (104 atoms): 2,989 to 3,151 s each on 32 vCPUs (Intel Xeon).", "r²SCAN relaxation of a bicrystal and its third vector, in our DFT code, 2 runs (56 atoms): 43 to 110 s each on 16 vCPUs (AMD EPYC, AMD EPYC 9755)."]}